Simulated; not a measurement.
{"formula": "Mg2Sn2AsP3", "space_group": "C2", "property": "Seebeck coefficient against doping and temperature", "of": {"carriers": "holes"}, "method": {"name": "Boltzmann equation at a constant relaxation time, on HSE06's bands with spin–orbit coupling, as our own script fitted them to its levels and r²SCAN's", "program": "The DFT code and BoltzTraP2 26.3.1"}, "notes": ["BoltzTraP2 interpolated the bands from 511 k-points that symmetry leaves distinct, and misses further points near the edges by about 1 meV.", "Each mass is that of one parabolic band with as many holes and the same conductivity or Seebeck coefficient.", "The values without an axis are for grains of all orientations side by side. In so low a symmetry the axes are the conductivity's principal ones, which are found anew at each doping and temperature.", "While one sign of carrier conducts, the coefficient depends on how the relaxation time changes with energy, and not on its length. The second set of values has scattering in proportion to the density of states, which in doped crystals missed measurements by more, nearly always falling short, and sometimes had the wrong sign.", "Doping only moves the Fermi level in the static crystal's bands, which is crude at 10²¹ per cm³. Phonon drag and polarons are left out, and whether the crystal can be so doped or so heated isn't calculated.", "The remaining notes are on the crystal's structure and ground state.", "The gap in r²SCAN+rVV10 is typically 20 to 30% too narrow, by our tests."], "caution": "Some of these results are doubtful; see the notes after them.", "structure": {"cell": {"a": 12.981, "b": 5.911, "c": 5.949, "beta": 117.08}, "sites": [["Mg", "4c", 0.129, 0, 0.871], ["Sn", "4c", 0.1257, 0.4899, 0.3791], ["As", "2a", 0, 0.7481, 0], ["P", "2b", 0, 0.2456, 0.5], ["P", "4c", 0.2496, 0.2421, 0.2555]], "relaxed_in": "r²SCAN+rVV10", "starting_structure": "a calculated one from the Open Quantum Materials Database"}, "values": {"net_doping_per_cm3": [1e+18, 1e+19, 1e+20, 1e+21], "seebeck_coefficient_microvolt_per_K": {"300 K": [468, 284, 146, 60], "600 K": [623, 427, 246, 108], "900 K": [699, 502, 310, 143]}, "seebeck_coefficient_with_scattering_by_density_of_states_microvolt_per_K": {"300 K": [339, 160, 61, 30], "600 K": [489, 296, 136, 53], "900 K": [579, 382, 201, 75]}, "seebeck_coefficient_by_axis_microvolt_per_K": {"best conducting": {"300 K": [450, 266, 133, 56], "600 K": [605, 410, 232, 102], "900 K": [686, 489, 298, 138]}, "second": {"300 K": [486, 299, 148, 60], "600 K": [628, 432, 248, 108], "900 K": [701, 503, 311, 142]}, "third": {"300 K": [494, 310, 168, 65], "600 K": [650, 454, 268, 114], "900 K": [719, 521, 327, 150]}}, "conductivity_over_relaxation_time_1e18_per_ohm_m_s": {"300 K": [0.048, 0.47, 4.1, 36], "600 K": [0.04, 0.4, 3.9, 35], "900 K": [0.037, 0.37, 3.6, 33]}, "conductivity_over_relaxation_time_by_axis_1e18_per_ohm_m_s": {"best conducting": {"300 K": [0.076, 0.72, 5.6, 42], "600 K": [0.055, 0.54, 5.0, 41], "900 K": [0.046, 0.46, 4.5, 39]}, "second": {"300 K": [0.042, 0.42, 4.0, 35], "600 K": [0.038, 0.38, 3.7, 34], "900 K": [0.036, 0.36, 3.5, 32]}, "third": {"300 K": [0.027, 0.26, 2.7, 31], "600 K": [0.028, 0.28, 2.8, 30], "900 K": [0.029, 0.29, 2.9, 29]}}, "fermi_level_below_the_valence_band_top_eV": {"300 K": [-0.06, 0.0, 0.09, 0.26], "600 K": [-0.21, -0.09, 0.04, 0.25], "900 K": [-0.39, -0.21, -0.02, 0.22]}, "conductivity_mass_in_electron_masses": {"300 K": [0.58, 0.61, 0.69, 0.78], "600 K": [0.7, 0.7, 0.73, 0.8], "900 K": [0.76, 0.77, 0.78, 0.85]}, "seebeck_mass_in_electron_masses": {"300 K": [0.82, 0.9, 1.3, 2.0], "600 K": [1.4, 1.4, 1.5, 2.0], "900 K": [1.6, 1.6, 1.7, 1.9]}, "highest_power_factor_over_relaxation_time_1e10_W_per_m_K2_s": {"300 K": 13, "600 K": 41, "900 K": 68}, "doping_at_that_power_factor_per_cm3": {"300 K": 9e+20, "600 K": 1e+21, "900 K": 1e+21}, "seebeck_coefficient_at_that_power_factor_microvolt_per_K": {"300 K": 62, "600 K": 109, "900 K": 143}, "with_a_coefficient_of_at_least_100_microvolt_per_K": {"highest_power_factor_over_relaxation_time_1e10_W_per_m_K2_s": {"300 K": 11}, "doping_at_that_power_factor_per_cm3": {"300 K": 3e+20}, "seebeck_coefficient_at_that_power_factor_microvolt_per_K": {"300 K": 101}}, "gap_of_these_bands_eV": 1.89}, "ground_state": {"method": "r²SCAN+rVV10", "program": "dft", "energy_above_hull_meV_per_atom": 2, "magnetic_order": "none"}, "notes_on_the_results": {"notes": ["The bands are r²SCAN's, corrected by a fit to HSE06's own levels at 48 k-points. Near the edges the fit misses a point that is left out of it by about 4 meV, on average.", "The bands have a gap of 1.89 eV, against a gap of 1.58 eV in r²SCAN with spin–orbit coupling.", "Within 0.3 eV of their top, the valence bands have maxima at Γ (one valley), at Γ (one valley, 0.09 eV lower) and at Γ (one valley, 0.22 eV lower).", "The highest power factor is sought among the dopings of 10¹⁷ to 10²¹ per cm³ that give the coefficient the carriers' own sign, and leave the Fermi level within 0.5 eV of the gap. At 900 K it is still rising at one of those limits. At 300 K its coefficient is under 100 μV/K in size, so the carriers' own conduction of heat would leave a poor thermoelectric."], "on_the_method": {"known_error": "In our only tests with gaps over 1 eV in r²SCAN, on three oxides and TiCoSb, whose gaps reach 2.2 eV, it fell short of all 14 measured coefficients, typically by a third."}}, "run_times": {"this_property": ["r²SCAN single point, 2 runs (8 atoms): 9 s (48 k-points) and 20 s (200 k-points) on 4 vCPUs (AMD EPYC).", "r²SCAN single point with band energies, 2 runs (8 atoms, 48 k-points): 12 s (bands at 20 k-points) and 25 s (bands at 106 k-points) on 4 vCPUs (AMD EPYC).", "r²SCAN+SOC single point with band energies, 10 runs (8 atoms, 48 k-points): from 8 s (bands at 10 k-points) to 67 s (bands at 120 k-points) on 16 vCPUs (AMD EPYC), summing to 4.5 min.", "Gaussian-process model of a hybrid's correction to the bands, 3 runs: 5 to 7 s each on 4 vCPUs (AMD EPYC), summing to 18 s.", "HSE06+SOC single point with band energies, 2 runs (8 atoms, 3×3×3 k-mesh, light settings): 3.4 min (bands at 17 k-points) and 6.2 min (bands at 21 k-points) on 16 vCPUs (AMD EPYC).", "BoltzTraP2, band interpolation and Boltzmann transport (8 atoms, 18 bands, 511 irreducible k-points): 44 s on 4 vCPUs (AMD EPYC).", "BoltzTraP2, band interpolation and search for valleys (8 atoms, 18 bands, 511 irreducible k-points): 28 s on 4 vCPUs (AMD EPYC).", "Together these used 3.9 vCPU-hours."]}}